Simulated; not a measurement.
{"formula": "NaBN2H6", "space_group": "P2_1/c", "property": "large polarons", "method": {"name": "r²SCAN, by Fröhlich's model and Feynman's solution of it, from the band masses, the Born charges and the vibrations at Γ", "program": "dft", "known_error": "In our tests on six simple semiconductors and halides, the electrons' coupling lay within 20% of the value that follows from measurements in five (listed by Devreese, arXiv:cond-mat/0004497) and was half of it in CuCl (whose measured phonon we took from memory), and holes, edges of d or f bands and compounds of Pb, Bi or Po weren't tested."}, "notes": ["Masses are in electron masses, at the polar phonons' energy from each band edge, and α is the Fröhlich coupling. The model leaves out short-range forces, which can trap a carrier whatever its α.", "Here k is in the reciprocal vectors of the cell that is given.", "The remaining notes are on the crystal's structure and ground state.", "The gap in r²SCAN is typically 20 to 30% too narrow, by our tests."], "structure": {"cell": {"a": 5.032, "b": 7.804, "c": 10.152, "beta": 116.59}, "sites": [["Na", "4e", 0.1423, 0.0921, 0.3278], ["B", "4e", 0.1556, 0.737, 0.9589], ["N", "4e", 0.0693, 0.6936, 0.5756], ["N", "4e", 0.3103, 0.6005, 0.692], ["H", "4e", 0.0652, 0.1775, 0.6453], ["H", "4e", 0.0989, 0.1074, 0.9686], ["H", "4e", 0.2671, 0.6498, 0.4117], ["H", "4e", 0.3427, 0.6228, 0.0126], ["H", "4e", 0.4298, 0.6872, 0.7713], ["H", "4e", 0.452, 0.5575, 0.652]], "relaxed_in": "r²SCAN", "starting_structure": "a measured one from the Crystallography Open Database"}, "values": {"electron_frohlich_coupling": 4.23, "electron_polaron_binding_meV": 187, "electron_polaron_mass_m_e": 3.9, "hole_frohlich_coupling": 14.0, "hole_polaron_binding_meV": null, "hole_polaron_mass_m_e": null, "mean_longitudinal_polar_phonon_meV": 41}, "ground_state": {"method": "r²SCAN", "program": "dft", "energy_above_hull_meV_per_atom": 218, "magnetic_order": "none"}, "notes_on_the_results": {"notes": ["ε∞ is 2.44 and ε₀ is 4.42, and 1/ε∞ − 1/ε₀, as a mean over directions, is 0.183. The longitudinal polar modes that screen most lie between 17 and 147 meV. One mean stands for them only roughly.", "Electrons, at a point near k = (0.24, 0, −0.4): the conductivity mass is 1.4, and α uses ⟨√m⟩² = 1.4. Summed over the polar modes, α is 4.23, and with a mean phonon of 42 meV the length √(ħ/2mω) is 8.1 Å. The polaron is bound by 187 meV, and its mass is 3.9.", "Holes, at Γ: the conductivity mass is 13, and α uses ⟨√m⟩² = 15. Summed over the polar modes, α is 14.04, and with a mean phonon of 41 meV the length √(ħ/2mω) is 2.5 Å. The polaron is bound by 978 meV, and its mass is 9100. With the band's anisotropy, the coupling adds to the polaron's mass, to first order, as α = 15.75 would in a round band. By direction and band, the masses run from about 5.1 to 35 or more, so one mass stands for them only roughly. The polaron's binding and mass count as no value, since so strongly coupled a carrier may well trap itself and hop, which a large polaron's model doesn't describe. Many carriers would lie further from the edge than the band was followed, so the conductivity mass and the polaron's mass are rough.", "Each band within 0.12 eV of an edge is calculated out to 0.4 Å⁻¹ from it, and interpolated smoothly between the calculated directions. The conductivity mass is from the carriers' mean squared speed in those bands, by Boltzmann's weights. Their kT is set to two fifths of the phonons' energy, so that a parabolic band's current would be carried at that energy.", "For the coupling and the range of masses, a band is taken as a parabola in each direction, which understates α and the polaron's mass where it flattens further out. Where it doesn't reach the phonons' energy, the parabola is fitted where it comes nearest to that, and is rough. In the coupling, a split-off band counts by its Boltzmann factor at 300 K, or is left out if it's over 0.04 eV away and flat in some direction. A polaron's mass is the conductivity mass times the factor that Feynman's whole solution gives for the ellipsoid that best fits its band."]}, "run_times": {"this_property": ["r²SCAN DFPT Γ-point phonons, permittivity and Born charges with their ground state (40 atoms, 36 k-points, further k-points of its own for the field's response): 36 s on 16 vCPUs (AMD EPYC).", "r²SCAN single point with band energies, 2 runs (40 atoms, 36 k-points): 8 s (bands at 105 k-points) and 14 s (bands at 196 k-points) on 16 vCPUs (AMD EPYC).", "Together these used 15 vCPU-minutes."]}}